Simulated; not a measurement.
{"formula": "Sc2Au6Zn", "space_group": "P4_2/mnm", "property": "electric field gradients and quadrupole couplings", "method": {"name": "r²SCAN", "program": "dft", "known_error": "These runs use's own PAW data, which differ from the ground state's."}, "notes": ["The gradients are for atoms at rest. Vzz is the tensor's principal value of largest size. A coupling is the size of eQVzz/h, for the isotope's tabulated quadrupole moment Q (Stone, IAEA, INDC(NDS)-0833, 2021). A site's number counts its element's sites in the structure's order.", "Spin–orbit coupling is left out, which can move the gradients at and beside Au. In our tests it moved some heavy elements' by next to nothing, and Bi's in Bi₂Se₃ by over half."], "caution": "Some of these results are doubtful; see the notes after them.", "structure": {"cell": {"a": 8.648, "c": 4.24}, "sites": [["Sc", "4f", 0.3083, 0.3083, 0], ["Au", "4g", 0.3628, 0.6372, 0], ["Au", "8i", 0.0222, 0.6723, 0], ["Zn", "2a", 0, 0, 0]], "relaxed_in": "r²SCAN", "starting_structure": "a calculated one from the Alexandria database"}, "values": {"sites": {"Sc": {"Vzz_1e21_V_per_m2": -0.54, "asymmetry": 0.83, "isotope": "45Sc", "quadrupole_coupling_size_MHz": 2.88, "highest_NQR_line_MHz": 0.572}, "Au1": {"Vzz_1e21_V_per_m2": -4.6, "asymmetry": 0.18, "Vzz_axis": "at right angles to c", "isotope": "197Au", "quadrupole_coupling_size_MHz": 60.8, "highest_NQR_line_MHz": 30.5}, "Au2": {"Vzz_1e21_V_per_m2": -7.34, "asymmetry": 0.38, "Vzz_axis": "at right angles to c", "isotope": "197Au", "quadrupole_coupling_size_MHz": 97.0, "highest_NQR_line_MHz": 49.7}, "Zn": {"Vzz_1e21_V_per_m2": -1.96, "asymmetry": 0.72, "isotope": "67Zn", "quadrupole_coupling_size_MHz": 5.79, "highest_NQR_line_MHz": 1.6}}}, "ground_state": {"method": "r²SCAN", "program": "dft", "energy_above_hull_meV_per_atom": 43, "magnetic_order": "none"}, "notes_on_the_results": {"notes": ["At Au1, a coarser mesh of k-points changes the gradient by 6%.", "By Löwdin's projections in the DFT code, Au1's d orbitals hold 9.69 electrons, and dxy + dx²−y² − (dxz + dyz)/2 − dz² is +0.01, with z along the axis of Vzz; Au2's d orbitals hold 9.69 electrons, and dxy + dx²−y² − (dxz + dyz)/2 − dz² is −0.02, with z along the axis of Vzz. These counts move charge from anions to cations, so they compare only between sites with like neighbours, and to about 0.03 electron. A positive imbalance makes Vzz more positive, but uneven p orbitals, which aren't counted, often outweigh it.", "The gradient at Au1 and Au2 is less sure than the known error says. Those of linear gold(I) were 11 to 38% too small, and those of square-planar gold(III) up to 1.9 mm/s off, most of all where the measured one is near zero.", "At Sc and Zn, a coarser mesh of k-points may change the gradient by up to a quarter, or by 0.04 × 10²¹ V/m² where it is small.", "Where the asymmetry is near 1, Vzz's sign and axis say little."]}, "run_times": {"this_property": ["r²SCAN single point with electric field gradients (18 atoms, 576 k-points): 92 s on 4 vCPUs (Intel Xeon).", "r²SCAN single point with electric field gradients on a coarser k-mesh as a check (18 atoms, 256 k-points): 81 s on 4 vCPUs (Intel Xeon).", "r²SCAN single point (18 atoms, 256 k-points): 82 s on 4 vCPUs (Intel Xeon).", "Together these used 17 vCPU-minutes."]}}